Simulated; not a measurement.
{"formula": "SrYAgTe2Se", "space_group": "Cmcm", "property": "dielectric response", "method": {"name": "r²SCAN perturbation theory for the field, and r²SCAN+rVV10 finite displacements for the vibrations, at 0 K", "program": "dft", "known_error": "In our tests against measurements, in r²SCAN, electronic permittivities over 5, in transition metals' compounds, were typically 16% too high (12 crystals), and static ones under 20 in those compounds were 13% off (10, mostly measured at room temperature)."}, "notes": ["In our tests on crystals that have gaps under 1.5 eV and no Pb or Bi, the electronic permittivity was up to 40% off.", "The indices and the reflectance, at normal incidence, hold well below the gap and above the vibrations, and the polarisability is by Clausius and Mossotti's relation. A single permittivity is a mean over directions, and the single index and the reflectance follow from the mean electronic permittivity. The principal indices are listed lowest first, and the birefringence is their spread.", "Tensors have x along a and y in the plane of a and b, and a Born tensor is that of the atom at its site's listed position, with a row for each direction of the field.", "The listed frequencies are harmonic, at Γ and transverse, with each degenerate set given once. Stability away from Γ wasn't calculated.", "The values leave out spin–orbit coupling.", "The remaining notes are on the crystal's structure and ground state.", "r²SCAN+rVV10 puts Cu's and Ag's filled d levels too high, so such a compound's gap is typically 0.6 to 1.1 eV too narrow, and can close.", "With spin–orbit coupling a gap in r²SCAN+rVV10 is usually too narrow, so it needn't be nearer the real one than the gap without."], "structure": {"cell": {"a": 4.375, "b": 14.471, "c": 10.811}, "sites": [["Ag", "4c", 0, 0.4767, 0.25], ["Sr", "4c", 0, 0.7384, 0.25], ["Y", "4a", 0, 0, 0], ["Te", "8f", 0, 0.3539, 0.0546], ["Se", "4c", 0, 0.0815, 0.25]], "relaxed_in": "r²SCAN+rVV10", "starting_structure": "a calculated one from the Open Quantum Materials Database"}, "values": {"static_permittivity": 16.1, "electronic_permittivity": 7.77, "ionic_permittivity": 8.35, "refractive_index": 2.79, "principal_refractive_indices": [2.757, 2.764, 2.841], "birefringence": 0.085, "reflectance_below_the_gap": 0.223, "electronic_polarisability_Å3_per_formula_unit": 28.3, "static_permittivity_tensor": [[16.3, 0, 0], [0, 14.4, 0], [0, 0, 17.6]], "electronic_permittivity_tensor": [[8.07, 0, 0], [0, 7.64, 0], [0, 0, 7.6]], "born_charges_e": [{"site": "Ag", "mean": 0.65, "tensor": [[0.73, 0, 0], [0, 0.67, 0], [0, 0, 0.55]]}, {"site": "Sr", "mean": 2.87, "tensor": [[2.53, 0, 0], [0, 3.28, 0], [0, 0, 2.8]]}, {"site": "Y", "mean": 3.76, "tensor": [[4.48, 0, 0], [0, 2.77, -0.37], [0, 0.06, 4.04]]}, {"site": "Te", "mean": -2.35, "tensor": [[-2.71, 0, 0], [0, -2.26, 0.23], [0, 0.35, -2.1]]}, {"site": "Se", "mean": -2.57, "tensor": [[-2.34, 0, 0], [0, -2.2, 0], [0, 0, -3.18]]}], "infrared_active_frequencies_cm-1": [48, 55, 72, 74, 91, 93, 98, 123, 124, 128, 142, 143, 162, 163, 164, 175], "permittivity_that_each_adds": [0.07, 0.09, 0.02, 0.01, 0.19, 0.85, 1.49, 2.15, 0.11, 2.02, 0.19, 0.19, 0.46, 0.0, 0.06, 0.47], "other_optical_frequencies_cm-1": [49, 49, 59, 62, 74, 85, 86, 91, 104, 107, 118, 124, 144, 146, 152, 154, 161], "highest_polar_longitudinal_frequency_cm-1": 197}, "ground_state": {"method": "r²SCAN+rVV10", "program": "dft", "energy_above_hull_meV_per_atom": 27, "magnetic_order": "none"}, "notes_on_the_results": {"notes": ["Of the 8.35 that the ions add to the mean permittivity, 2.15 comes from the vibration at 123 cm⁻¹ (kinetic energy 33% Y, 30% Te, 18% Ag and 17% Se), 2.02 from that at 128 cm⁻¹ (69% Y and 27% Te) and 1.49 from that at 98 cm⁻¹ (67% Sr and 23% Te). The lowest vibration that adds 0.1 or more is at 91 cm⁻¹ (80% Sr and 11% Y), and adds 0.19. The polar vibrations' mean frequency, weighted by what each adds and taken over inverse squares, is 114 cm⁻¹.", "The lowest optical vibration's kinetic energy is 59% Te, 20% Y and 11% Ag, and the highest one's 66% Y and 16% Te.", "The structure's symmetry forbids piezoelectricity."]}, "run_times": {"this_property": ["r²SCAN+rVV10 finite-difference Γ-point phonons with their ground state (12 atoms, 40 k-points): 3.2 min on 16 vCPUs (Intel Xeon).", "r²SCAN DFPT permittivity and Born charges with their ground state (12 atoms, 40 k-points, 180-point k-mesh for the density and further k-points of its own for the field's response): 87 s on 16 vCPUs (AMD EPYC).", "Together these used 75 vCPU-minutes."]}}